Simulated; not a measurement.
{"formula": "C5H9NO6P2S", "space_group": "P-1", "property": "band gap", "method": {"name": "HSE06, without phonons or spin–orbit coupling, but for the values that name the coupling", "program": "dft", "known_error": "In our tests on crystals of molecules or rare-gas atoms, HSE06's gap was 2 to 4.6 eV narrower than our G₀W₀'s and 3.8 narrower than one measured band gap, though 0.3 above one edge of absorption."}, "notes": ["HSE06's band edges were sought on its k-mesh, at points where the ground state's bands lie at or near their edges, and where its own levels pointed to a narrower gap. So a place that symmetry doesn't fix is usually taken from those bands, and is only rough.", "Coordinates of k are in the reciprocal axes of the conventional cell."], "structure": {"cell": {"a": 7.158, "b": 8.345, "c": 8.826, "alpha": 109.44, "beta": 107.33, "gamma": 97.45}, "sites": [["C", "2i", 0.0805, 0.1894, 0.3929], ["C", "2i", 0.1749, 0.1522, 0.2607], ["C", "2i", 0.2267, 0.3179, 0.5741], ["C", "2i", 0.2666, 0.9829, 0.0478], ["C", "2i", 0.3321, 0.1428, 0.0483], ["H", "2i", 0.0151, 0.0644, 0.3942], ["H", "2i", 0.0442, 0.7526, 0.6476], ["H", "2i", 0.108, 0.8823, 0.1833], ["H", "2i", 0.2381, 0.6599, 0.4096], ["H", "2i", 0.2707, 0.8563, 0.9642], ["H", "2i", 0.2925, 0.4395, 0.566], ["H", "2i", 0.3106, 0.5877, 0.9723], ["H", "2i", 0.3854, 0.9503, 0.5695], ["H", "2i", 0.3968, 0.1753, 0.9632], ["P", "2i", 0.0896, 0.3853, 0.7188], ["P", "2i", 0.4404, 0.2375, 0.6645], ["O", "2i", 0.0471, 0.2532, 0.7909], ["O", "2i", 0.1046, 0.5811, 0.3929], ["O", "2i", 0.2141, 0.5729, 0.8537], ["O", "2i", 0.3451, 0.0471, 0.646], ["O", "2i", 0.4334, 0.781, 0.4494], ["O", "2i", 0.4574, 0.6406, 0.15], ["N", "2i", 0.1797, 0.9919, 0.1685], ["S", "2i", 0.2799, 0.3026, 0.1991]], "relaxed_in": "r²SCAN+rVV10", "starting_structure": "a measured one from the Crystallography Open Database"}, "values": {"band_gap_eV": 4.83, "gap_type": "indirect", "valence_top_at": "zone-boundary point k = (0.5, 0, 0)", "conduction_bottom_at": "near k = (−0.1, 0.38, 0.19)", "least_direct_gap_eV": 4.89, "least_direct_gap_at": "zone-boundary point k = (0.5, 0, 0)", "band_gap_with_spin_orbit_eV": 4.83}, "ground_state": {"method": "r²SCAN+rVV10", "program": "dft", "energy_above_hull_meV_per_atom": 131, "band_gap_eV": 3.97, "magnetic_order": "none"}, "notes_on_the_results": {"notes": ["Spin–orbit coupling doesn't change the gap in r²SCAN on this structure, and so is taken not to change HSE06's."]}, "run_times": {"this_property": ["HSE06 single point with band energies (48 atoms, 18 k-points, bands at 7 k-points): 38 s on 16 vCPUs (AMD EPYC).", "r²SCAN single point, 2 runs (48 atoms): 8 s (36 k-points) and 21 s (96 k-points) on 16 vCPUs.", "r²SCAN single point with band energies, 2 runs (48 atoms, 36 k-points): 11 s (bands at 22 k-points) and 24 s (bands at 69 k-points) on 16 vCPUs (AMD EPYC).", "r²SCAN+SOC single point with band energies (48 atoms, 36 k-points, with a search for the band edges over many further k-points): 22 s on 16 vCPUs (AMD EPYC).", "Together these used 33 vCPU-minutes.", "Of these, the runs added for a study of the band edges with spin–orbit coupling (methods run: r²SCAN, r²SCAN+SOC) used 23 vCPU-minutes.", "A calculation may also rest on runs that weren't added for it."]}}